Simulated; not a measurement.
{"stack_from_the_bottom_up": "Mo(110) | about 10 Å of melt-quenched W2B | Mo(110)", "subject": "The electrical resistance and the adhesion of a thin melt-quenched film between two conductors, as at the floor of a via in a chip's wiring.", "series": ["Conductors on both sides of about 10 Å of melt-quenched W2B (what changes is the conductor)", "Liners between two crystals of Mo(110) (what changes is the liner, which is one sheet, a film of about 1 nm, or a few such films)"], "method": {"structure": "Plane-wave PAW r²SCAN in our DFT code, at 0 K, with a smooth cutoff centred on 450 eV and no spin–orbit coupling. The slab has 186 atoms and 84 Å², with vacuum beyond it and a dipole correction. Its crystals share one plane lattice, at which each bulk was relaxed along the normal. Each lead's outer planes keep that bulk's spacing, and the upper ones move as one block. The rest was relaxed with 10 k-points in the plane and 0.2 eV of Gaussian smearing, without spin.", "search": "The film's atoms were placed at random and heated to 4750 K between frozen leads, at a chosen density, on the learned potential PET-MAD-XS. It was cooled at once or within up to 7 ps (with every mass set to 40 u), and then briefly warmed to 700 K with the leads and its thickness free. Of 45 such quenches, PET-MAD picked the lowest that kept both leads whole and were nowhere much ordered, or else the least ordered. r²SCAN relaxed 3, which can order one further, and its lowest is given. So they're small samples of a very fast quench, chosen against order, and neither the film's lowest form nor a deposited film.", "resistance": "Landauer transmission at zero bias between two semi-infinite perfect crystals, from plane-wave PAW DFT in our DFT code, in r²SCAN, PBEsol and LAK (the meta-GGA of Lebeda, Aschebrock and Kümmel), all on one structure. The junction's potential comes from a slab of 306 atoms, with about 15 Å or more of each crystal, k-points that span 38 Å or more, a Gaussian smearing of 0.1 eV and no search for lower electronic states. Each crystal's potential comes from a bulk run of its own. The plane waves fade out smoothly around 450 eV in r²SCAN, 330 eV in PBEsol and 570 eV in LAK. The conductance per area, G, is averaged over the electrons' energies at 300 K, with the atoms at rest, and is summed over 62 inequivalent k-points in r²SCAN, on a fixed mesh of 12×10. With G₁ and G₂ the perfect crystals' ballistic conductances, the specific resistance is 1/G − (1/G₁ + 1/G₂)/2, a formula that takes the arriving electrons' directions to be randomised. 1 fΩ m² is 10⁻¹⁵ Ω m².", "adhesion": "The stack is parted at the weakest rigid cut that was found, which may run through the film, along one of its faces or just inside a lead. The rigid work of separation leaves each half's atoms as they were. The potentials ranked 65 partings, and r²SCAN their best 3. The relaxed work is the same cut's, and is lowered by any energy that the quenched film frees by rearranging, so that cut or another may relax to much less. The whole film is also parted rigidly from each lead, which strips off any of its light atoms that have bonded to that lead, and can leave one with no neighbour. Each half keeps the stack's plane lattice, and for the relaxed work was shaken and relaxed by r²SCAN, with no search for reconstructions. The energies are single points with 22 k-points and 0.15 eV of smearing, extrapolated to none, each with a search for lower electronic states, which tries other magnetic orders in r²SCAN only. PBEsol and RPBE use r²SCAN's structures, scaled evenly to their own mean volume of the two leads."}, "checks_and_errors": {"resistance": "This method missed its lab check. On sharp joins of 27 pairs of elemental metals, the main method differed from the resistances measured in cold, mostly sputtered multilayers by a factor of 1.8 on average, with 16 too high, and several off by over threefold. A magnet counted by a quarter of the sum of its two spins' resistances. Without the 4 pairs that mix most in those samples the mean factor was 1.6. Where two pairs' measurements differ by over 75%, it ordered them rightly 83% of the time. Through a layer of h-BN it was many orders of magnitude under the one measurement, whose transferred sheet may not have been in clean contact. We found no usable measurement for a conducting liner, a residue or a compound's join. As a second code, SIESTA with TBtrans repeated 88 of our smaller junctions in PBEsol, on the same structures and by the same formula. Of those, 53 had a liner or residue, and 81 were drawn at random. It gave no result on 2 more. It hadn't finished 2 more. Our DFT code's whole resistance differed from SIESTA's by a median 1.9%, and by at most 17%.", "adhesion": "Works of adhesion missed our lab check, on 12 similar pairs, nearly all with Cu. Clean cells at 0 K differed from the measurements, most of which were made hot, by 99% of their size on average (10 too high).", "our_tests_of_these_stacks": "In 12 stacks without a quenched film, longer leads with refined k-points moved the resistance by under 4%, but by 9% through graphene, and in eight denser k-points moved the work by under 1%. The other samples show how much the arrangement matters. No wider repeat or slower quench was tried.", "limits": "Each sample is one small periodic patch, whose atoms are at rest. Semilocal functionals can make an oxide or a nitride conduct too well."}, "layers_in_r²SCAN": {"lower Mo": {"crystal": "bcc", "surface_cells": 12, "principal_strains_in_the_plane_percent": [0.0, 0.0], "strain_along_the_normal_percent": 0.0}, "W2B": {"atoms": {"W": 44, "B": 22}, "atoms_per_nm2": 78.4, "range_of_their_heights_A": 9.26}, "upper Mo": {"crystal": "bcc", "surface_cells": 12, "principal_strains_in_the_plane_percent": [0.0, 0.0], "strain_along_the_normal_percent": 0.0, "least_angle_between_its_closest_rows_and_those_of_the_crystal_below_deg": 0}}, "resistance": {"by_method": {"r²SCAN": {"specific_resistance_fOhm_m2": 2.31, "conductance_per_fOhm_m2": 0.3149, "perfect_crystal's_ballistic_conductance_per_fOhm_m2": 1.16, "percent_of_channels_reflected": 72.8, "change_in_the_resistance_on_every_other_k_point_percent": 0.5}, "PBEsol": {"specific_resistance_fOhm_m2": 2.17, "conductance_per_fOhm_m2": 0.3322, "perfect_crystal's_ballistic_conductance_per_fOhm_m2": 1.2, "percent_of_channels_reflected": 72.2, "change_in_the_resistance_on_every_other_k_point_percent": 0.7}, "LAK": {"specific_resistance_fOhm_m2": 2.48, "conductance_per_fOhm_m2": 0.296, "perfect_crystal's_ballistic_conductance_per_fOhm_m2": 1.12, "percent_of_channels_reflected": 73.5, "change_in_the_resistance_on_every_other_k_point_percent": 0.6}}, "range_across_methods_as_percent_of_their_mean": 13.2, "what_it_adds_to_a_via_of_10_by_10_nm_in_r²SCAN_ohm": 23.1}, "adhesion": {"the weakest cut": {"rigid_work_of_separation_J_m2": {"r²SCAN": 6.06, "PBEsol": 6.22, "RPBE": 5.29}, "relaxed_work_of_separation_J_m2": {"r²SCAN": 5.61, "PBEsol": 5.82, "RPBE": 4.9}, "where": "The cut leaves 1 B of the film below it and 44 W + 21 B above.", "work_functions_of_the_relaxed_faces_in_r²SCAN_eV": {"lower half": 4.79, "upper half": 4.85}}, "lower Mo | W2B": {"rigid_work_of_parting_the_whole_film_from_that_lead_J_m2": {"r²SCAN": 6.02, "PBEsol": 6.18, "RPBE": 5.27}}, "W2B | upper Mo": {"rigid_work_of_parting_the_whole_film_from_that_lead_J_m2": {"r²SCAN": 6.66, "PBEsol": 6.89, "RPBE": 5.89}}}, "other_samples": [{"r²SCAN_energy_over_the_given_form_J_m2": 0.037, "r²SCAN_specific_resistance_fOhm_m2": 2.43, "r²SCAN_rigid_work_of_separation_J_m2": 5.94, "r²SCAN_relaxed_work_of_separation_J_m2": 5.63, "notes": ["The film is disordered, apart from any layering.", "The cut leaves the film whole, and tears 12 Mo from the upper lead (whose planes have 12).", "As the halves relaxed, 1 of the film's 66 atoms moved by over 0.5 Å, and the furthest went 0.6 Å."]}, {"r²SCAN_energy_over_the_given_form_J_m2": 0.059, "r²SCAN_specific_resistance_fOhm_m2": 2.49, "r²SCAN_rigid_work_of_separation_J_m2": 6.19, "r²SCAN_relaxed_work_of_separation_J_m2": 5.86, "notes": ["The film is disordered, apart from any layering.", "The cut leaves the film whole, and tears 12 Mo from the lower lead (whose planes have 12).", "As the halves relaxed, none of the film's 66 atoms moved by over 0.5 Å, and the furthest went 0.2 Å."]}], "with_copper_for_comparison": {"Cu(111) | about 10 Å of melt-quenched W2B | Cu(111)": {"specific_resistance_fOhm_m2": {"r²SCAN": 2.28, "PBEsol": 2.19, "LAK": 2.39}, "rigid_work_of_separation_J_m2": {"r²SCAN": 3.09, "PBEsol": 3.24, "RPBE": 2.19}, "notes": ["The cut leaves the film whole, and tears 28 Cu from the lower lead (whose planes have 14)."]}}, "bonds_and_charges_in_r²SCAN": {"W2B": {"its_atoms": {"B": {"atoms": 22, "mean_bader_charge_e": -0.92}, "W": {"atoms": 44, "mean_bader_charge_e": 0.38}}, "their_neighbours": {"B-B": {"shortest_A": 1.7, "within_2.02_A": {"for_each_atom": 0.9, "mean_A": 1.78}}, "B-Mo": {"shortest_A": 2.12, "within_2.75_A": {"for_each_atom": 0.9, "mean_A": 2.38}}, "B-W": {"shortest_A": 2.07, "within_2.75_A": {"for_each_atom": 6.0, "mean_A": 2.34}}, "W-B": {"shortest_A": 2.07, "within_2.75_A": {"for_each_atom": 3.0, "mean_A": 2.34}}, "W-Mo": {"shortest_A": 2.57, "within_3.48_A": {"for_each_atom": 1.7, "mean_A": 2.97}}, "W-W": {"shortest_A": 2.48, "within_3.48_A": {"for_each_atom": 9.5, "mean_A": 2.93}}}, "the_leads'_atoms_that_it_touches_beyond_that_range": {"Mo": {"atoms": 24, "mean_bader_charge_e": 0.13}}}, "the leads' deeper relaxed planes": {"lower Mo": {"Mo": {"atoms": 24, "mean_bader_charge_e": 0.01}}, "upper Mo": {"Mo": {"atoms": 24, "mean_bader_charge_e": 0.01}}}, "net_bader_charge_e_per_nm2": {"lower Mo": 1.5, "W2B": -4.0, "upper Mo": 2.6}}, "notes": ["The film is disordered, apart from any layering: in its most ordered slice of 16 heavy atoms, the strongest Bragg peak off the normal has 0.79 of a lattice's amplitude, against 0.71 for random places.", "Of its 22 B atoms, the lower lead bonds to 2 and the upper to 5.", "As the halves relaxed, 1 of the film's 66 atoms moved by over 0.5 Å, and the furthest went 0.6 Å."], "structure": {"about": "The relaxed slab. Its first 24 atoms and its next 24 are perfect crystal, which the lower and the upper lead continue.", "cell_A": [[8.9117, 0.0, 0.0], [-4.4559, 9.4523, 0.0], [0.0, 0.0, 44.0]], "atoms_A": [["Mo", 4.456, 3.151, 8.728], ["Mo", 6.684, 1.575, 8.728], ["Mo", 0.0, 0.0, 8.728], ["Mo", -2.228, 7.877, 8.728], ["Mo", 0.0, 6.302, 8.728], ["Mo", 2.228, 4.726, 8.728], ["Mo", 2.228, 1.575, 8.728], ["Mo", 4.456, 0.0, 8.728], ["Mo", 2.228, 7.877, 8.728], ["Mo", 4.456, 6.302, 8.728], ["Mo", -2.228, 4.726, 8.728], ["Mo", 0.0, 3.151, 8.728], ["Mo", 4.456, 1.575, 6.5], ["Mo", 6.684, 0.0, 6.5], ["Mo", 4.456, 7.877, 6.5], ["Mo", -2.228, 6.302, 6.5], ["Mo", 0.0, 4.726, 6.5], ["Mo", 2.228, 3.151, 6.5], ["Mo", 2.228, 0.0, 6.5], ["Mo", 0.0, 7.877, 6.5], ["Mo", 2.228, 6.302, 6.5], ["Mo", 4.456, 4.726, 6.5], ["Mo", 6.684, 3.151, 6.5], ["Mo", 0.0, 1.575, 6.5], ["Mo", -0.65, 7.607, 34.218], ["Mo", 1.578, 6.031, 34.218], ["Mo", 3.806, 4.456, 34.218], ["Mo", 6.033, 2.88, 34.218], ["Mo", 8.261, 1.305, 34.218], ["Mo", -2.878, 9.182, 34.218], ["Mo", 6.033, 6.031, 34.218], ["Mo", -0.65, 4.456, 34.218], ["Mo", 1.578, 2.88, 34.218], ["Mo", 3.806, 1.305, 34.218], ["Mo", 1.578, 9.182, 34.218], ["Mo", 3.806, 7.607, 34.218], ["Mo", -0.65, 9.182, 36.446], ["Mo", 1.578, 7.607, 36.446], ["Mo", 3.806, 6.031, 36.446], ["Mo", 6.033, 4.456, 36.446], ["Mo", -0.65, 2.88, 36.446], ["Mo", 1.578, 1.305, 36.446], ["Mo", -2.878, 7.607, 36.446], ["Mo", -0.65, 6.031, 36.446], ["Mo", 1.578, 4.456, 36.446], ["Mo", 3.806, 2.88, 36.446], ["Mo", 6.033, 1.305, 36.446], ["Mo", 3.806, 9.182, 36.446], ["Mo", 4.416, 7.836, 15.394], ["Mo", -2.206, 6.357, 15.256], ["Mo", -0.02, 4.696, 15.503], ["Mo", 2.205, 3.203, 15.532], ["Mo", 4.466, 1.552, 15.378], ["Mo", 2.223, 9.418, 15.431], ["Mo", 2.247, 6.283, 15.5], ["Mo", 4.477, 4.709, 15.389], ["Mo", 6.694, 3.126, 15.473], ["Mo", -0.024, 1.55, 15.48], ["Mo", 2.207, 0.075, 15.32], ["Mo", 0.027, 7.858, 15.357], ["Mo", 4.441, 6.301, 13.178], ["Mo", -2.221, 4.711, 13.164], ["Mo", 0.0, 3.156, 13.22], ["Mo", 2.21, 1.601, 13.196], ["Mo", 4.46, 0.0, 13.165], ["Mo", 2.228, 7.862, 13.18], ["Mo", 2.223, 4.718, 13.237], ["Mo", 4.452, 3.146, 13.197], ["Mo", 6.69, 1.564, 13.194], ["Mo", 8.895, 0.004, 13.179], ["Mo", -2.231, 7.901, 13.127], ["Mo", 0.027, 6.286, 13.192], ["Mo", 4.451, 4.724, 10.961], ["Mo", 6.686, 3.147, 10.96], ["Mo", -0.002, 1.583, 10.964], ["Mo", 2.223, 0.007, 10.952], ["Mo", 0.005, 7.878, 10.948], ["Mo", 2.226, 6.296, 10.964], ["Mo", 2.223, 3.153, 10.97], ["Mo", 4.456, 1.581, 10.961], ["Mo", 6.688, 0.001, 10.96], ["Mo", 4.449, 7.878, 10.948], ["Mo", -2.223, 6.301, 10.949], ["Mo", 0.005, 4.723, 10.967], ["Mo", -0.659, 2.921, 27.503], ["Mo", 1.575, 1.248, 27.364], ["Mo", -0.615, 9.135, 27.503], ["Mo", 1.632, 7.622, 27.561], ["Mo", 3.77, 6.017, 27.671], ["Mo", 6.009, 4.537, 27.391], ["Mo", 6.014, 1.357, 27.489], ["Mo", 3.729, 9.238, 27.657], ["Mo", -2.891, 7.621, 27.343], ["Mo", -0.523, 6.009, 27.583], ["Mo", 1.618, 4.449, 27.528], ["Mo", 3.787, 2.797, 27.581], ["Mo", -0.656, 4.453, 29.738], ["Mo", 1.567, 2.865, 29.746], ["Mo", 3.788, 1.275, 29.743], ["Mo", 1.554, 9.197, 29.785], ["Mo", 3.831, 7.621, 29.812], ["Mo", 6.051, 6.035, 29.741], ["Mo", 6.035, 2.884, 29.744], ["Mo", 8.264, 1.335, 29.754], ["Mo", -2.88, 9.191, 29.733], ["Mo", -0.663, 7.613, 29.732], ["Mo", 1.586, 6.027, 29.807], ["Mo", 3.817, 4.43, 29.788], ["Mo", -0.656, 6.029, 31.985], ["Mo", 1.577, 4.452, 31.987], ["Mo", 3.802, 2.875, 31.986], ["Mo", 6.03, 1.307, 31.98], ["Mo", 3.806, 9.19, 31.994], ["Mo", -2.869, 7.606, 31.985], ["Mo", 6.037, 4.458, 31.982], ["Mo", -0.65, 2.884, 31.985], ["Mo", 1.579, 1.302, 31.98], ["Mo", -0.658, 9.181, 31.987], ["Mo", 1.573, 7.606, 31.986], ["Mo", 3.815, 6.031, 32.004], ["B", 4.302, 1.477, 19.119], ["W", 5.887, 5.685, 20.631], ["W", -0.225, 6.25, 17.659], ["W", 6.235, 1.367, 22.942], ["W", 0.186, 1.642, 19.809], ["W", 1.678, 7.44, 22.662], ["W", -0.999, 7.706, 19.882], ["W", 2.18, 6.049, 25.217], ["B", -1.957, 6.005, 24.186], ["W", -0.91, 6.305, 22.254], ["B", 0.464, 5.999, 23.924], ["B", -0.234, 2.163, 17.609], ["W", -0.689, 1.512, 25.26], ["B", 3.699, 4.958, 20.277], ["W", -3.025, 8.411, 21.667], ["W", 2.899, 1.014, 20.819], ["W", 1.236, 5.924, 20.374], ["W", 2.749, 5.04, 17.979], ["B", 1.45, 0.893, 24.853], ["W", -2.16, 8.041, 17.41], ["W", 3.64, 5.725, 22.409], ["B", -1.265, 2.96, 23.634], ["B", 5.721, 6.602, 22.988], ["W", 0.527, 1.729, 22.741], ["W", 1.726, 9.193, 25.269], ["W", 2.179, 3.46, 20.642], ["W", -2.427, 8.221, 24.441], ["W", 6.95, 3.839, 18.627], ["B", -3.862, 9.127, 25.861], ["W", 4.996, 6.17, 17.695], ["W", 1.368, 4.421, 22.938], ["W", -0.268, 9.041, 22.75], ["W", 2.226, 1.658, 17.792], ["B", -0.87, 5.459, 19.875], ["W", -0.871, 3.668, 21.346], ["B", 3.639, 7.654, 26.087], ["W", 3.891, 8.34, 23.951], ["B", -1.985, 6.171, 25.905], ["B", -3.277, 7.602, 19.392], ["B", -2.666, 9.304, 19.286], ["W", 4.923, 5.922, 25.093], ["W", 3.455, 7.196, 19.979], ["B", 3.644, 4.342, 26.046], ["W", 5.755, 2.909, 25.262], ["W", 3.407, 9.302, 21.632], ["W", 1.023, 9.31, 20.299], ["W", 5.117, 2.909, 20.67], ["W", -0.051, 9.396, 17.544], ["B", 4.651, 8.957, 19.877], ["W", 3.579, 2.566, 22.924], ["B", 4.842, 4.467, 19.112], ["W", 4.456, 9.283, 17.637], ["B", 3.514, 4.347, 24.241], ["W", 0.585, 3.962, 18.619], ["B", -2.151, 4.937, 16.823], ["W", 3.816, 1.042, 25.175], ["B", 2.344, 0.639, 23.201], ["B", 3.036, 9.376, 19.401], ["W", -0.215, 7.454, 25.261], ["W", 5.959, 4.287, 23.037], ["W", 4.513, 3.04, 17.549], ["B", 6.937, 1.662, 20.44], ["W", -0.608, 4.461, 25.198], ["W", 1.823, 3.069, 25.28], ["W", 6.582, 1.306, 17.9], ["W", 2.071, 7.778, 17.8]]}, "run_times": ["r²SCAN relaxation of a bulk crystal, in our DFT code (1 atoms): 4 s on 8 vCPUs (AMD EPYC).", "r²SCAN relaxation of the bulk crystals on their common plane lattice, in our DFT code (1 atoms): 14 s on 16 vCPUs (AMD EPYC).", "melting and quenching of the film with the learned potentials PET-MAD-XS and PET-MAD (186 atoms): 1,173 s on 16 vCPUs (AMD EPYC).", "r²SCAN relaxation of the stack, in our DFT code, 3 runs (186 atoms): 54 to 70 s each on one H200.", "r²SCAN single point, in our DFT code, 19 runs (48 to 186 atoms): 28 to 125 s each on one H200.", "search for the weakest rigid cut with the learned potentials PET-MAD-XS and PET-MAD, 3 runs (186 atoms): 95 to 120 s each on 16 vCPUs (AMD EPYC, Intel Xeon).", "r²SCAN single point, in our DFT code, 7 runs (36 to 61 atoms): 442 to 2,093 s each on 16 vCPUs (AMD EPYC, Intel Xeon).", "r²SCAN relaxation of one of the parted halves, in our DFT code, 3 runs (48 to 61 atoms): 72 to 108 s each on 16 vCPUs (AMD EPYC).", "PBEsol relaxation of a bulk crystal, in our DFT code (1 atoms): 6 s on 8 vCPUs (AMD EPYC).", "PBEsol single point, in our DFT code, 4 runs (60 to 61 atoms): 385 to 958 s each on 16 vCPUs (AMD EPYC, Intel Xeon).", "RPBE relaxation of a bulk crystal, in our DFT code (1 atoms): 6 s on 8 vCPUs (AMD EPYC).", "RPBE single point, in our DFT code, 4 runs (60 to 61 atoms): 312 to 479 s each on 16 vCPUs (AMD EPYC).", "r²SCAN relaxation of one of the parted halves, in our DFT code, 3 runs (125 to 138 atoms): 523 to 846 s each on 32 vCPUs (AMD EPYC).", "r²SCAN single point, in our DFT code, 5 runs (125 to 138 atoms): 1,148 to 5,669 s each on 32 vCPUs (AMD EPYC, Intel Xeon).", "PBEsol single point, in our DFT code (125 atoms): 35 s on one H100.", "RPBE single point, in our DFT code, 2 runs (125 to 186 atoms): 40 to 57 s each on one H100.", "PBEsol single point, in our DFT code, 4 runs (125 to 186 atoms): 473 to 2,131 s each on 32 vCPUs (AMD EPYC, Intel Xeon).", "RPBE single point, in our DFT code, 3 runs (125 to 126 atoms): 629 to 1,751 s each on 32 vCPUs (AMD EPYC, Intel Xeon).", "RPBE single point, in our DFT code, in which at least one calculation stopped for want of memory: 1,375 s on 32 vCPUs (AMD EPYC).", "r²SCAN transmission in our DFT code, 3 runs (306 atoms): 141 to 146 s each on one H200.", "PBEsol transmission in our DFT code (306 atoms): 112 s on one H200.", "LAK transmission in our DFT code (306 atoms): 191 s on one H200."]}